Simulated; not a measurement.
{"formula": "Bi2MnSbO8", "space_group": "Cmmm", "property": "magnetic moments under pressure", "method": {"name": "r²SCAN+U (U = 1.7 eV on Mn), from cells of slightly less and more volume with the shape and atoms relaxed, at 0 K", "program": "dft", "known_error": "In our tests of r²SCAN on three strongly magnetic metals, the net moment's fall with pressure was within 12% of the measured one in two of them, but three times too small in YFe₂, and in 29 crystals whose d ln m/d ln V was 1 or more, another meta-GGA found no magnetic order in half, and typically differed by a factor of two in the rest."}, "notes": ["The values leave out spin–orbit coupling.", "The remaining notes are on the crystal's structure and ground state.", "r²SCAN+U can choose the wrong magnetic order, or give one to a crystal that really has none."], "caution": "The crystal's structure or ground state is in some doubt; see the notes after the results.", "values": {"log_moment_slope_with_log_volume": 0.54, "hydrostatic_bulk_modulus_GPa": 162}, "structure": {"cell": {"a": 6.778, "b": 6.911, "c": 6.72}, "sites": [["Bi", "4k", 0, 0, 0.2461], ["Mn", "2b", 0.5, 0, 0], ["Sb", "2c", 0.5, 0, 0.5], ["O", "4g", 0.2146, 0, 0], ["O", "4h", 0.2066, 0, 0.5], ["O", "8n", 0, 0.3182, 0.266]], "relaxed_in": "r²SCAN+U (U = 1.7 eV on Mn)", "starting_structure": "a calculated one from the Alexandria database"}, "ground_state": {"method": "r²SCAN+U", "program": "dft", "energy_above_hull_meV_per_atom": 156, "magnetic_order": "antiferromagnetic", "kind_of_order_is_decided_in_this_method": false}, "notes_on_the_results": {"notes": ["With 2% less and more volume (steps of 0.02 in ln V), and the shape and atoms relaxed, in the same magnetic order, the pressure changes by +3.40 and −3.08 GPa, which is a bulk modulus of 162 GPa. Each 1% of volume changes a by 0.36%, b by 0.40% and c by 0.24%.", "The integral of the spin density's size, which is 0.39 μB per atom, changes by −1.02% when squeezed and by +1.13% when stretched, so d ln m/d ln V is 0.54.", "The remaining notes are on the crystal's structure and ground state.", "The crystal comes out as a metal with its U, which suits insulators: a U favours moments, and an order of charges or orbitals that would open a gap can be missed."]}, "run_times": {"this_property": ["r²SCAN+U relaxation in a fixed cell, 6 runs (24 atoms, 300 k-points, spin-polarised): from 84 s (6 steps) to 2.2 min (5 steps) on 16 vCPUs (Intel Xeon), summing to 10 min."]}}